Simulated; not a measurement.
{"formula": "CuBSe2", "space_group": "Pna2_1", "property": "point defect", "of": {"defect": "As on Se's site", "site": ["Se", "4a", 0.1072, 0.144, 0.607]}, "method": {"name": "r²SCAN supercell at one k-point, searched from several starting structures in PBEsol, corrected for its size, and set against HSE06's band edges", "program": "VASP 6.6.1, with our DFT code for the band edges and the permittivity, and pydefect 0.10.1 for the correction", "known_error": "Twenty-four acceptors' levels were 0.26 eV from measured ones on average, and mostly too deep; formation energies were 0.5 eV off for Schottky and Frenkel pairs, nearly all in halides, and a like calculation of neutral oxygen vacancies was 0.8 eV off."}, "notes": ["Charges from +1 to −1 were calculated, in a supercell of 64 atoms whose images lie 11.3 Å apart. There, at one mean-value k-point, away from Γ, VASP relaxed nine defect structures with PBEsol, and then, with r²SCAN, the best at each charge that the defect held. A relaxation stops, often at its first step in the second functional, once it is predicted to gain under 4 meV more in the first or 8 meV in the second, and that gain is counted. One that runs out of steps may have up to 50 meV left. The size correction (after Kumagai and Oba) uses a static permittivity of 9.3 to 9.8 by axis. Of two sites it is on the one that is lowest at a charge of −1, by 0.02 eV in PBEsol. Its other charges were started only there, and on another site its levels may differ.", "The remaining notes are on the crystal's structure and ground state.", "r²SCAN puts Cu's and Ag's filled d levels too high, so such a compound's gap is typically 0.6 to 1.1 eV too narrow, and can close."], "caution": "Some of these results are doubtful; see the notes after them.", "values": {"host_band_gap_eV": 2.6, "stable_charges": [0, -1], "transition_levels": [{"charges": "0/-1", "above_valence_band_eV": 0.15, "below_conduction_band_eV": 2.45, "kind": "probably a shallow acceptor"}], "formation_energy_with_fermi_level_at_valence_band_top_eV": {"0": 1.44, "-1": 1.59}, "formation_energy_with_fermi_level_in_mid_gap_eV": 0.29, "growth_for_these_energies": {"favours_the_defect": "most", "chemical_potentials_from_elements_at_0_K_eV": {"As": -0.08, "Se": -0.24}, "in_equilibrium_with": ["the phases into which the crystal would decompose, in its place", "solid BSe from our own calculations", "solid Cu₃BSe₄ from Alexandria", "solid B₆As from the Materials Project", "solid CuAsSe from the Materials Project"]}, "unpaired_electrons": {"0": 1, "-1": 0}}, "structure": {"cell": {"a": 6.137, "b": 7.381, "c": 5.986}, "sites": [["Cu", "4a", 0.0876, 0.1257, 0], ["B", "4a", 0.0647, 0.6266, 0.0084], ["Se", "4a", 0.0577, 0.6044, 0.6558], ["Se", "4a", 0.1072, 0.144, 0.607]], "relaxed_in": "r²SCAN", "starting_structure": "a calculated one from the Alexandria database"}, "ground_state": {"method": "r²SCAN", "program": "our DFT code", "energy_above_hull_meV_per_atom": 44, "magnetic_order": "none"}, "notes_on_the_results": {"notes": ["Aligned by the mean electrostatic potential, HSE06's valence-band top lies 0.55 eV below r²SCAN's, and its conduction-band bottom 0.19 eV above r²SCAN's, whose gap is 1.86 eV with the supercell's settings. Unless it is said below, a deep level stays put while those edges move, so its depth changes by that edge's shift.", "At a charge of 0 the hole has a wide orbital made of the band's own states, so that hole's energy is counted from the valence-band top, and moves with it from r²SCAN to HSE06.", "At a charge of −1, it has 2 B at 2.05 Å and 2 Cu at 2.31 to 2.34 Å, where Se had 2 B at 2.09 Å and 2 Cu at 2.36 to 2.41 Å. At a charge of 0, with one unpaired electron and 45% of the atoms' spin on two Cu and one As, it has 2 B at 2.06 Å and 2 Cu at 2.31 to 2.38 Å, where Se had 2 B at 2.09 Å and 2 Cu at 2.36 to 2.41 Å.", "These energies put the crystal 44 meV per atom above its competing phases of other formulas, so it is taken as level with them, which narrows the chemical potentials' range or fixes them.", "The following capture's numbers are only for information, and aren't settled, since a carrier has a wide orbital, which so small a cell confines. At a charge of 0 the defect can capture an electron from the conduction-band bottom, which frees 2.45 eV. The atoms then move, by 1.2 amu^½ Å in mass-weighted distance, and give 0.08 eV to phonons, so the emission peaks at 2.37 eV. Of that relaxation, 0.02 eV is the correction for the cell's size, mostly for the ions' polarisation beyond it. The motion and its forces are only those within the cell. They relax too little within the cell for the phonons' energy to be told from noise, but by a classical estimate the band is 0.15 eV wide at half its height at 300 K. As it came, that energy is 44 meV, for a Huang–Rhys factor of 1.8, which is only for information. The two states' parabolas cross 17.4 eV up, which is the classical barrier to capture without light. Any error in HSE06's gap passes into these energies.", "With the Fermi level less than 1.02 eV below the conduction-band bottom its energy is below zero, so it would form until it had pushed the Fermi level back.", "The level (0/−1) is probably shallow, since nearly all of its depth is the correction for the cell's size. Only the nearest neighbours are listed, so longer bonds may be left out. HSE06 often makes so wide a gap too narrow, by a few tenths of an eV or, in the widest, by over 2 eV, so levels may lie further from one edge or both than is given, and one just inside the true gap may be missed. The edges' error also passes into the formation energies of charged states, and of those with a shallow or localised carrier.", "Another form of this crystal is 2 meV per atom lower, so this one may be unstable to a distortion that this supercell can't hold."]}, "run_times": {"this_property": ["Our DFT code, r²SCAN single point (16 atoms, 36 k-points): 13 s on 4 vCPUs (AMD EPYC).", "Our DFT code, HSE06 single point with band energies (16 atoms, 32 k-points, bands at 4 k-points): 2.3 min on 16 vCPUs (AMD EPYC).", "Our DFT code, r²SCAN single point with band energies (16 atoms, 64 k-points, bands at 4 k-points): 21 s on 4 vCPUs (AMD EPYC).", "Our DFT code, r²SCAN DFPT Γ-point phonons, permittivity and Born charges with their ground state (16 atoms, 72 k-points, further k-points of its own for the field's response): 2.1 min on 16 vCPUs (AMD EPYC).", "pydefect, finite-size charge corrections, 10 runs: 2 to 3 s each on 4 vCPUs (AMD EPYC), summing to 22 s.", "Its runs, timed or not, include those on the perfect crystal, and any on an element, but not those behind its hull of competing phases."]}}